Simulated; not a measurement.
{"formula": "Sc8CP3Se4", "space_group": "R-3m", "property": "optical response and colour of a metal", "method": {"name": "r²SCAN", "program": "dft", "known_error": "In our tests on 21 metals, its reflectance near 633 nm missed the measured one by 4 percentage points in the median, but by 19 to 28 in copper, TiN and AuAl₂, and in an earlier test by 38 in VN."}, "notes": ["The spectrum is that of independent particles, without local fields or spin–orbit coupling. The free electrons' damping isn't calculated, but taken as 0.1 eV. The transitions between bands are smeared by 0.1 eV, and their lifetimes, which would smooth peaks and dips, are left out.", "A reflectance is a flat surface's at normal incidence, and the colour is that of its mirror reflection in daylight. They and ε are means over polarisations. The film is free-standing and has that mean ε, and the sunlight is AM1.5G. The sphere is far smaller than the wavelength, and a value for a range is a mean over photon energy. The dip is the lowest clear local minimum from 390 to 750 nm, and its place is only rough.", "The lowest plasmon is taken as the first energy at which ε₁ rises through zero with an ε₂ under 2, or under 5 if that zero is sharp. The strongest peak of energy loss can lie far higher. Over 8 eV ε₁ often grazes zero, so the plasmon can be many eV wide, and another zero could have counted. Its energy hasn't been tested against measurement."], "values": {"unscreened_plasma_energy_of_free_electrons_eV": 3.71, "least_unscreened_plasma_energy_over_polarisations_eV": 3.03, "polarisation_of_plasmon_and_onset": "across c", "lowest_plasmon_eV": 18.33, "interband_onset_eV": null, "reflectance_percent": {"450 nm": 34, "550 nm": 33, "633 nm": 31, "650 nm": 31}, "permittivity_at_633_nm": {"ε1": 9.2, "ε2": 6.5}, "dip_in_reflectance": {"wavelength_nm": 390, "reflectance_percent": 30}, "interband_ε2": {"0.5 eV": 6.2, "0.75 eV": 3.4, "1 eV": 2.3, "1.25 eV": 2.6, "1.5 eV": 3.2, "2 eV": 6.7, "3 eV": 8.1, "5 eV": 10}, "colour_CIELAB": {"L*": 64, "a*": -2, "b*": -2, "C*": 3}, "sunlight_absorbed_by_an_opaque_piece_percent": 62, "daylight_through_a_10_nm_film_percent": 45, "width_of_hyperbolic_range_eV": 0.15, "absorption_of_a_small_sphere_in_water_um2_per_um3": {"400 to 700 nm": 12, "700 to 1350 nm": 11}, "mean_interband_ε2_from_800_to_2500_nm": 3.1}, "structure": {"cell": {"a": 7.463, "c": 18.716}, "sites": [["Sc", "6c", 0, 0, 0.2576], ["Sc", "18h", 0.1549, 0.8451, 0.0714], ["C", "3a", 0, 0, 0], ["P", "9e", 0.5, 0, 0], ["Se", "3b", 0, 0, 0.5], ["Se", "9d", 0.5, 0, 0.5]], "relaxed_in": "r²SCAN", "starting_structure": "a calculated one from the Alexandria database"}, "ground_state": {"method": "r²SCAN", "program": "dft", "energy_above_hull_meV_per_atom": 26, "magnetic_order": "none"}, "notes_on_the_results": {"notes": ["The free electrons' plasma energy is 3.71 eV (4.0 across c and 3.0 along c). The plasmon is given for light polarised across c, where the crystal conducts best. That polarisation's ε₁ first rises through zero at 1.29 eV, but with an ε₂ of 3.1 that is too damped to count as a plasmon. With such a loss a zero counts only if its width is under a fifth of its energy, and this one's width is 0.36 eV. The lowest zero that is sharp, or has little loss, is the plasmon at 18.33 eV. By axis, the lowest plasmons are: none under 8 eV (a zero at 1.29 eV is too damped) across c and 0.91 eV along c.", "Up to 8 eV, the mean ε₂ of the transitions between bands has local peaks of 9.6 at 2.6 eV and 10 at 5.0 eV. For light polarised across c, the ε₂ of the transitions between bands is already over 1 at 0.3 eV, the lowest energy that is looked at, so no onset is given. A clear window, in which it stays under 1 just above the plasmon, is looked for only where the plasmon lies under 5 eV.", "At 633 nm, depending on the polarisation, it reflects 29% across c and 35% along c, a contrast of 6 points.", "Between 0.5 and 5 eV, a small sphere of it in water absorbs with its most prominent peak at 1.14 eV, where its cross-section for each volume is 26 μm² per μm³ and ε is −3.3 + 3.3i for the polarisation that absorbs most. By 5 eV that cross-section has risen further, to 41. The sphere's plasmon needs ε₁ near −3.5 and a small ε₂.", "From 0.99 eV to 1.14 eV the crystal is hyperbolic: ε₁ is negative for one polarisation and positive for another, and in both larger in size than ε₂. The loss matters least at 1.04 eV, where ε is −6.6 + 3.9i across c and 3.9 + 2.3i along c. Its lower end is set by the positive ε₁, and just beyond it ε is 2.3 + 2.5i along c. Its upper end is set by the negative ε₁, and just beyond it ε is −3.0 + 3.2i across c."]}, "run_times": {"this_property": ["r²SCAN single point with independent-particle optics (16 atoms, 6×6×6 k-mesh, 215 bands, k·p interpolation between the k-points): 2.2 min on 4 vCPUs (AMD EPYC)."]}}